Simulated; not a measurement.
{"formula": "CaSb2H2F14", "space_group": "P2_1/c", "property": "band gap", "method": {"name": "HSE06, without phonons or spin–orbit coupling, but for the values that name the coupling", "program": "dft"}, "notes": ["The change that spin–orbit coupling makes to the gap is from HSE06 made self-consistent with it.", "Coordinates of k are in the reciprocal axes of the conventional cell."], "structure": {"cell": {"a": 9.206, "b": 10.904, "c": 12.252, "beta": 119.14}, "sites": [["Ca", "4e", 0.1127, 0.2492, 0.2903], ["Sb", "2a", 0, 0, 0], ["Sb", "2c", 0, 0, 0.5], ["Sb", "4e", 0.406, 0.7167, 0.4113], ["H", "4e", 0.3263, -0.0032, 0.3648], ["H", "4e", 0.4058, 0.245, 0.734], ["F", "4e", 0.0028, 0.1411, 0.0941], ["F", "4e", 0.0147, 0.0907, 0.6393], ["F", "4e", 0.0457, 0.145, 0.4337], ["F", "4e", 0.0474, 0.0983, 0.8921], ["F", "4e", 0.1776, 0.7491, 0.2947], ["F", "4e", 0.227, 0.521, 0.6065], ["F", "4e", 0.2264, 0.5336, 0.0891], ["F", "4e", 0.2487, 0.0638, 0.3386], ["F", "4e", 0.3055, 0.2111, 0.7271], ["F", "4e", 0.3602, 0.201, 0.9782], ["F", "4e", 0.3585, 0.5496, 0.4005], ["F", "4e", 0.3686, 0.7405, 0.5459], ["F", "4e", 0.4437, 0.6101, 0.9078], ["F", "4e", 0.4515, 0.7008, 0.2766]], "relaxed_in": "r²SCAN", "starting_structure": "a measured one from the Crystallography Open Database"}, "values": {"band_gap_eV": 7.53, "gap_type": "indirect, but nearly direct", "valence_top_at": "zone-boundary point k = (0.5, 0, 0)", "conduction_bottom_at": "Γ", "least_direct_gap_eV": 7.54, "least_direct_gap_at": "Γ", "band_gap_with_spin_orbit_eV": 7.53, "least_direct_gap_with_spin_orbit_eV": 7.54}, "ground_state": {"method": "r²SCAN", "program": "dft", "energy_above_hull_meV_per_atom": 0, "band_gap_eV": 6.03, "band_gap_with_spin_orbit_eV": 6.04, "magnetic_order": "none"}, "notes_on_the_results": {"on_the_method": {"known_error": "In our tests on 19 halides to which it gave over 6 eV, HSE06 was 2 eV narrower than the measured gap on average."}}, "run_times": {"this_property": ["HSE06 single point with band energies (76 atoms, 6 k-points, bands at 6 k-points): 55 s on 32 vCPUs (AMD EPYC).", "HSE06 single point (76 atoms, 4 k-points): 17 s on 32 vCPUs (AMD EPYC).", "HSE06+SOC single point (76 atoms, 4 k-points): 1.9 min on 32 vCPUs (AMD EPYC).", "Together these used 1.7 vCPU-hours."]}}